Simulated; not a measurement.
{"formula": "Rb3CaAs2O6", "space_group": "P-3m1", "property": "orbital make-up of the electronic states", "method": {"name": "r²SCAN, with Löwdin's projections of the states", "program": "our DFT code", "known_error": "In our tests on 61 crystals, our DFT code and VASP agreed within 0.05 eV on a centre and 1 point on a share nine times in ten, but another choice of orbitals often changes a share by 10 to 60% of itself, and typically moves a centre by 0.1 eV, or by 0.3 for an early metal's d and 0.7 for a metal's p."}, "notes": ["Our DFT code projects the states on free atoms' orbitals, made orthogonal by Löwdin's method, and our own script averages over energy, so counts and shares are approximate.", "A shell's centre is the mean energy of the middle 80% of its filled states, over all its element's atoms, and its marks are the means around their 10% and 90% points. Its count includes its share of the bonds, so a formally empty shell has one too.", "What a shell has below the lowest energy that is counted, as in the 2s bands of N, O and F, is left out, so its count can be short.", "Energies are from the Fermi level, and states are counted down to −12 eV, or −17 for Rb 4p and As 4s. A shell may have gaps between its marks, so its centre is a mean and needn't be a level. Weight in a distant band can pull a mark far out, and the centre too.", "Densities of states are of both spins, and are converged to about 5%, except beside narrow peaks and in dips. Those at the Fermi level are averaged over about 0.1 eV, so beside a steep edge they take in its tail.", "The empty d shell of Rb isn't projected on, though those of Ca, Sr and Ba are. So the other atoms' figures take in part of that weight, and can read up to about a fifth higher than they would beside one of those three.", "The rest of the states lies in shells that aren't named, such as most elements' outer s, or in no orbital, as between the atoms. Most metals' empty p shells aren't projected on, so their neighbours' counts and shares take in part of that weight.", "The empty d shell of Ca is projected on for the shares, and not for the counts.", "The d shell of Ca is wide enough to take in part of the neighbours' states, so its weight at the Fermi level can be too high.", "These states are calculated without spin–orbit coupling, which would split Rb 4p.", "The remaining notes are on the crystal's structure and ground state.", "Without a U, r²SCAN can turn an insulating oxide or halide with moments into a metal.", "r²SCAN can give a metal moments that are too large, or that the real one lacks, and can choose the wrong order."], "caution": "The crystal's structure or ground state is in some doubt; see the notes after the results.", "values": {"filled_shells": {"Rb 4p": {"electrons_per_atom": 6.0, "centre_eV": -10.02, "lower_mark_eV": -10.3, "upper_mark_eV": -9.8}, "As 4s": {"electrons_per_atom": 1.0, "centre_eV": -7.65, "lower_mark_eV": -9.1, "upper_mark_eV": -0.5}, "As 4p": {"electrons_per_atom": 1.8, "centre_eV": -4.07, "lower_mark_eV": -5.5, "upper_mark_eV": -0.7}, "O 2p": {"electrons_per_atom": 5.1, "centre_eV": -2.77, "lower_mark_eV": -5.8, "upper_mark_eV": -1.3}}, "states_at_the_fermi_level_per_eV_per_atom": 0.38, "mean_states_per_eV_per_atom_in_ranges_from_the_fermi_level": {"−1.5 to 0 eV": 0.31, "−0.3 to 0 eV": 0.24, "0 to 0.3 eV": 0.26, "0 to 1.5 eV": 0.056}, "shares_at_the_fermi_level_percent": {"O 2p": 55, "As 4p": 19, "As 4s": 13, "Ca 3d": 4, "the rest": 9}, "states_at_the_fermi_level_per_eV_per_atom_of_its_element": {"Ca 3d": 0.18, "As 4s": 0.3, "As 4p": 0.45, "O 2p": 0.42}}, "structure": {"cell": {"a": 6.04, "c": 7.312}, "sites": [["Rb", "1a", 0, 0, 0], ["Rb", "2d", "1/3", "2/3", 0.3282], ["Ca", "1b", 0, 0, 0.5], ["As", "2d", "1/3", "2/3", 0.7835], ["O", "6i", 0.1814, 0.8186, 0.6898]], "relaxed_in": "r²SCAN", "starting_structure": "a calculated one from the Alexandria database"}, "ground_state": {"method": "r²SCAN", "program": "our DFT code", "energy_above_hull_meV_per_atom": 64, "magnetic_order": "ferromagnetic", "kind_of_order_is_decided_in_this_method": false}, "notes_on_the_results": {"notes": ["Within 1.5 eV of the Fermi level the density of states, per eV and atom and averaged over about 0.1 eV, is highest (1.22) at the lower end of that range. Within 1.5 eV of the Fermi level it is lowest (0.000) at the upper end of that range.", "The remaining notes are on the crystal's structure and ground state.", "The magnetic order is undecided, since a rougher run with opposed spins, which are slight within the atomic spheres, ended near or below parallel spins and wasn't followed up.", "The ground state's Fermi level lies about 0.4 eV below a gap of about 3.6 eV, with 1 hole between them for every 12 atoms."]}, "run_times": {"this_property": ["Our DFT code, r²SCAN single point with density of states, 2 runs (12 atoms, 245 k-points, 1,521-point k-mesh for the density of states, spin-polarised): 24 to 52 s each on 16 vCPUs.", "Of these, the runs added for the analysis of the shells (methods run: r²SCAN) used 6.4 vCPU-minutes.", "Of these, the runs added for the analysis of the Fermi level (methods run: r²SCAN) used 14 vCPU-minutes.", "A calculation may also rest on runs that weren't added for it."]}}